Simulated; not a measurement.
{"film": "amorphous InGaZnO₄ of low density (5.24 g/cm³)", "defect": "an oxygen vacancy", "method": "Plane-wave PAW DFT in VASP 6.6.1, with the potentials In_d, Ga_d_GW, Zn, O and H, at 450 eV, in a periodic amorphous cell of about 72 metal atoms, made self-consistent at the one k-point (¼, ¼, ¼). Each run begins with a rough one in PBEsol, which in a charged cell gives a BRMIX warning, as it starts from neutral atoms. Every run is a single point at a structure that r²SCAN relaxed in our DFT code, in a cell that a learned potential had quenched. A defect's structure is a minimum from a search about one site. It needn't be the lowest there, nor its charge the stable one. The cell has one defect for about 100 O, and a uniform background cancels any charge. Its O are matched to the perfect film's by the least movement, which also names any vacant site, and a distance from the defect is from the nearest of that site and its H. r²SCAN and LAK are meta-GGAs, and HSE06 is a screened hybrid. A shift is a core electron's binding energy, as XPS sees it, less its element's mean in the perfect cell. An initial-state shift has no hole, and is that of the depth of r²SCAN's 1s level, for the metals too. A shift with the hole comes from the cost in total energy of taking an electron from one atom's O 1s, In 3d, Ga 2p or Zn 2p shell and out of the cell, while the valence electrons relax, without spin, and the atoms and the other core electrons are held. That cost less the 1s level's depth is set against its mean over eight O, or two atoms of that metal, drawn at random from the perfect cell, and the difference is added to the initial-state shift. A defect's cell is aligned with the perfect one on the levels of the half of the atoms that lie furthest from the defect. The atoms described are any hydroxyl's O, the nearest metal to any H on metal and, where electrons are trapped, the nearby metal or pair of metals whose spheres gain most s electrons in r²SCAN. Beside an H, those must also match the metals that hold the electrons in our DFT code. If that leaves no O or no metal, the most changed one is added, which is that within 4 Å whose 1s level the defect moves most, up or down. In, Ga and Zn count as bonded to O within 2.65, 2.35 and 2.5 Å, and to H within 2.45, 2.2 and 2.25, and H to O within 1.3.", "film's_making": "The film is modelled by 8 cubic, periodic and stoichiometric cells of 168 atoms, with no surface and no hydrogen of their own. A learned potential cooled each from a melt, at 10 K/ps from 1,900 to 700 K, in a swollen box that it then released, which left it less dense, with wider voids. r²SCAN relaxed the cells to zero pressure, though a cube keeps a shear stress of about 1 GPa, and aged them: it put a vacancy (neutral, and +2) or a proton at each O, or a hydride beside each metal atom, relaxed, undid that and relaxed again, and kept any form that was over 0.04 eV lower with no O–O or metal–metal bond. A wider search can still find lower ones. A sputtered or ALD film isn't made so, and its structure may differ.", "known_errors": "An initial-state shift can have the wrong sign beside a defect: in our first 450 or so defects, r²SCAN's hole added 0.4 to 1.0 eV at a hydroxyl, and took 0.3 to 1.0 eV from a metal with trapped electrons, 0.2 ± 0.1 from a hydride's metal and 0.1 ± 0.2 from an O beside a vacancy. Beside a charged defect that was alone, with no free carriers, the shifts would be roughly 0.2 eV higher for each positive charge and lower for each negative one, which can be 100% of them, and that isn't added. The few drawn atoms leave the zero of the shifts with a hole unsure by about 0.04 eV, or 8% of a shift of 0.5 eV. In five defects' cells, a cutoff of 600 eV or four k-points moved r²SCAN's shifts by at most 0.01 eV, or 2% of their mean size. Between gases, such shifts were within about 5% of those of PySCF with all electrons, though each metal had only two or three gases. No larger cell was tried, and no second code has repeated a film.", "lab_check": "Against hydroxyls' measured O 1s shifts in eight crystalline hydroxides and oxyhydroxides, r²SCAN's were 14% (0.16 eV) off on average, mostly too small, which passes our bar of 25%. LAK's and HSE06's were 12% off. In amorphous InGaZnO₄, ZnGa₂O₄ and ZnAl₂O₄, seven separations of O 1s from a metal's line, less the same in that metal's own oxide, were 92% (0.23 eV) off in r²SCAN, which misses that bar, though the sources themselves scatter by 0.1 to 0.3 eV. The shifts of metal–metal bonds in GaSe and InSe had the right sign and were 33% too small, but are too few for a test. No shift at a vacancy or a hydride was checked.", "series": "XPS shifts: oxygen vacancies in amorphous InGaZnO₄ of low density (5.24 g/cm³)", "cell": {"name": "cell 8, site 75", "atoms_with_no_defect": "In24 Ga24 Zn24 O96", "side_Å": 13.34, "film's_density_g/cm³": 5.24}, "charge": "+2", "metals_about_the_vacant_site_in_the_perfect_film": "Ga2Zn", "atoms_within_4_Å_of_the_defect_or_described_below,_by_their_numbers_in_this_cell,_xyz_in_Å": "the vacant site: 0.00 0.00 0.00; Ga 25: 1.94 -0.17 1.21; Ga 28: -0.99 -0.94 -2.40; O 75: 2.40 -1.41 -0.02; O 162: -2.44 -0.49 -1.50; O 137: -1.75 2.46 0.03; O 108: 1.22 -0.55 2.76; O 138: 0.02 0.24 -3.21; O 150: -0.30 -2.55 -2.06; Zn 71: -2.96 1.28 1.12; O 157: 2.93 1.33 1.18; O 145: -3.01 -0.03 2.54; In 2: 2.10 0.34 -3.35", "atoms": [{"line": "O 1s of atom 108", "is": "the most changed O within 4 Å", "neighbours_(and_how_many_O_each_metal_has)": "Ga at 1.75 Å (3 O), Zn at 1.98 Å (5 O), Zn at 2.01 Å (4 O)", "from_the_defect_Å": 3.06, "in_the_perfect_film": "Ga at 1.80 Å (4 O), Zn at 1.92 Å (4 O), Zn at 1.92 Å (4 O)", "moved_from_there_Å": 0.17, "initial-state_shift_in_r²SCAN_eV": -0.07, "of_which_the_change_from_the_perfect_film_eV": 0.87, "shift_with_the_hole_eV": {"r²SCAN": 0.1, "LAK": 0.09, "HSE06": 0.09}}, {"line": "Ga 2p of atom 25", "is": "the most changed metal within 4 Å", "neighbours": "O at 1.75, 1.80 and 1.80 Å; nearest metal Zn at 2.78 Å", "from_the_defect_Å": 2.29, "in_the_perfect_film": "O at 1.80, 1.81, 1.88 and 1.88 Å; nearest metal Zn at 3.06 Å", "moved_from_there_Å": 0.49, "initial-state_shift_in_r²SCAN_eV": 0.97, "of_which_the_change_from_the_perfect_film_eV": 1.37, "shift_with_the_hole_eV": {"r²SCAN": 0.93, "LAK": 0.92, "HSE06": 1.07}}], "other_atoms_within_4_Å": {"columns": "the atom (and its neighbours), its distance from the defect in Å, its initial-state shift in r²SCAN, and the change in that from the perfect film, in eV", "rows": ["Ga 28 (3 O, was 4 O) 2.76 0.80 0.95", "O 75 (Ga2Zn) 2.78 0.88 0.77", "O 162 (Ga2Zn, was Ga2Zn2) 2.90 0.43 0.08", "O 137 (GaZn2) 3.02 -0.24 -0.10", "O 138 (InGaZn) 3.22 0.39 0.58", "O 150 (InGa2) 3.29 0.48 0.53", "Zn 71 (4 O) 3.42 -0.22 -0.14", "O 157 (Ga2Zn) 3.43 0.57 0.59", "O 145 (Ga2Zn) 3.94 0.04 -0.12", "In 2 (5 O) 3.97 -0.22 0.13"]}, "initial-state_shifts_in_r²SCAN_of_the_cell's_95_O": {"mean_change_from_the_perfect_film_of_the_8_within_4_Å_eV": 0.4, "greatest_eV": {"here": 0.88, "at_the_same_sites_in_the_perfect_film": 0.76}, "number_over_+0.8_eV": {"here": 1, "at_the_same_sites_in_the_perfect_film": 0}}, "rough_addition_to_the_shifts_beside_the_defect_if_it_were_alone,_with_no_background_or_free_carriers,_as_a_point_charge_in_the_film's_calculated_static_permittivity_eV": 0.5, "mean_seconds_for_one_hole_on_16_vCPUs,_with_the_last_two_starting_from_r²SCAN's_orbitals": {"the start in PBEsol": 314, "r²SCAN": 467, "LAK": 508, "HSE06": 3302}, "run_times": ["r²SCAN ground state, with core levels and field gradients, in VASP, 2 runs (167 to 168 atoms): 484 to 573 s each on 16 vCPUs (AMD EPYC).", "single points with a core hole in r²SCAN, then LAK, then HSE06, in VASP, 2 runs (167 atoms): 4,302 to 4,882 s each on 16 vCPUs (AMD EPYC).", "LAK ground state, with core levels and field gradients, in VASP (167 atoms): 810 s on 16 vCPUs (Intel Xeon).", "HSE06 ground state, with core levels and field gradients, in VASP (167 atoms): 3,946 s on 16 vCPUs (AMD EPYC)."]}